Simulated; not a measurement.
{"formula": "RbCr3O8", "space_group": "C2/m", "property": "relaxed structure and formation energy", "method": {"name": "r²SCAN+U (U = 1 eV on Cr)", "program": "dft", "known_error": "On oxides and halides with a U in our tests, it missed measured formation enthalpies by 0.03 eV per atom and volumes by 1% on average. Its competing phases and elements may have used any of our builds. Put on one zero, their energies agreed within 0.13 meV per atom in nine of ten, but about one magnetic run in fifty ended in another state."}, "notes": ["A learned potential took the relaxation's first steps, and DFT finished it. No distortion of lower symmetry was looked for, except any that an order of spins or orbitals brings, so the crystal may be unstable against one.", "The hull is built from a list of measured and predicted phases of these elements, in the same method. Most of those were relaxed by a learned potential and then loosely by DFT, which in a few left the potential's cell as it was.", "The energies of the metals with a U, and of O₂, F₂ and Cl₂, each have a shift that is fitted to measured formation enthalpies.", "A label such as Cr1 counts that element's sites, in the structure's order.", "The formation energy is relative to bcc Rb, Cr's fitted energy and O₂'s fitted energy.", "Its gap is called direct or indirect in the zone of the magnetic cell, which is twice as large as the crystal's primitive cell and folds its bands.", "In our tests on oxides, the gap in r²SCAN with a U missed measured ones by 0.5 eV on average, and was about as often too wide as too narrow.", "r²SCAN+U can choose the wrong magnetic order, or give one to a crystal that really has none."], "structure": {"cell": {"a": 8.614, "b": 5.451, "c": 8.017, "beta": 95.83}, "sites": [["Rb", "2a", 0, 0, 0], ["Cr", "2c", 0, 0, 0.5], ["Cr", "4i", 0.3754, 0, 0.6953], ["O", "4i", 0.2248, 0, 0.5534], ["O", "4i", 0.323, 0, 0.8809], ["O", "8j", 0.0176, 0.2496, 0.3273]], "relaxed_in": "r²SCAN+U (U = 1 eV on Cr)", "before_relaxation": {"source": "a calculated one from the Materials Project", "space_group": "C2/m", "cell": {"a": 8.6, "b": 5.446, "c": 7.986, "beta": 95.7}, "sites": [["Rb", "2a", 0, 0, 0], ["Cr", "2c", 0, 0, 0.5], ["Cr", "4i", 0.3749, 0, 0.6959], ["O", "4i", 0.2235, 0, 0.5529], ["O", "4i", 0.3224, 0, 0.8837], ["O", "8j", 0.0173, 0.2484, 0.3273]]}}, "values": {"formation_energy_eV_per_atom": -1.959, "energy_above_hull_meV_per_atom": 0, "band_gap_eV": 1.92, "gap_is_direct": false, "least_direct_gap_eV": 2.04, "density_g_per_cm3": 3.28, "volume_Å3_per_atom": 15.6, "magnetic_order": "antiferromagnetic", "kind_of_order_is_decided_in_this_method": true, "net_moment_μB_per_formula_unit": 0.0, "dimensions_of_bonding": 3, "is_polar": false, "nearest_neighbours_Å": {"Cr–O": 1.6, "Rb–O": 2.95}, "neighbours": {"Rb": "10 O (4 at 2.95, 2 at 3.03 and 4 at 3.22 Å)", "Cr1": "6 O (2 at 1.94 and 4 at 1.96 Å) [CrO₆ octahedron]", "Cr2": "4 O (1 at 1.60, 1 at 1.64 and 2 at 1.67 Å) [CrO₄ tetrahedron]", "O1": "2 Cr at 1.64 and 1.94 Å (149° apart)", "O2": "1 Cr at 1.60 Å and 3 Rb (1 at 3.03 and 2 at 3.22 Å)", "O3": "2 Cr at 1.67 and 1.96 Å (137° apart) and 1 Rb at 2.95 Å"}, "shortest_distances_of_other_pairs_Å": {"Cr–Cr": 3.37, "Rb–Cr": 3.74}, "lowest_mixture_of_other_formulas": [{"formula": "Rb2Cr2O7", "space_group": "C2/c", "share_of_atoms": 0.458, "formation_energy_eV_per_atom": -1.94, "structure_is_from": "the Materials Project"}, {"formula": "Cr5O12", "space_group": "Pbcn", "share_of_atoms": 0.354, "formation_energy_eV_per_atom": -1.84, "structure_is_from": "the Materials Project"}, {"formula": "CrO2", "space_group": "P4_2/mnm", "share_of_atoms": 0.188, "formation_energy_eV_per_atom": -2.077, "structure_is_from": "the Materials Project"}], "energy_above_that_mixture_meV_per_atom": -28}, "notes_on_the_results": {"notes": ["Through its 6 O, Cr1 shares corners with 6 Cr (Cr–O–Cr 137 to 149°). Through its 4 O, Cr2 shares corners with 3 Cr (Cr–O–Cr 137 to 149°). That count leaves out Rb.", "Learned potentials relaxed some other structures of this formula and put them higher, and DFT didn't calculate them. The nearest is in space group P2_1/m, and is estimated to lie about 105 meV per atom higher.", "The relaxed crystal is itself among the listed phases, one from the Materials Project, and the Materials Project or the COD lists a sample in its space group.", "Occupations of the d shells' natural orbitals, out of 1 for each spin, with U = 1 eV on Cr: Cr1, majority 0.96, 0.94 × 2, 0.30 × 2 and minority 0.24 × 2, 0.10, 0.09 × 2; Cr2, majority 0.45 × 3, 0.43 × 2 and minority 0.44 × 2, 0.43, 0.42, 0.39."]}, "run_times": {"relaxation_and_ground_state": ["r²SCAN+U single point, 8 runs: from 10 s (12 atoms, 48 k-points, light settings) to 18 s (12 atoms, 48 k-points, spin-polarised) on 4 vCPUs (AMD EPYC), summing to 1.9 min.", "r²SCAN+U single point, 5 runs (spin-polarised): from 11 s (24 atoms, 32 k-points, light settings) to 22 s (24 atoms, 120 k-points) on 16 vCPUs (AMD EPYC), summing to 72 s.", "r²SCAN+U relaxation (12 atoms, 48 k-points, spin-polarised, 7 steps): 17 s on 16 vCPUs (AMD EPYC).", "r²SCAN+U single point with band energies, 2 runs (24 atoms, 120 k-points, spin-polarised): 36 s (bands at 92 k-points) and 38 s (bands at 107 k-points) on 16 vCPUs (AMD EPYC).", "Together these used 51 vCPU-minutes."]}}